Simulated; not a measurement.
{"formula": "CaFeP2O7", "space_group": "P-1", "property": "magnetic ground state among collinear orders", "method": {"name": "r²SCAN+U (U = 2.5 eV on Fe)", "program": "dft", "known_error": "On oxides and halides with a U in our tests, it told rightly whether a magnet has a net moment or is an antiferromagnet in 158 of 184, missed measured ordered moments by 0.3 μB on average, and gave an order to 10 of 11 that really have none. Its competing phases and elements may have used any of our builds. Put on one zero, their energies agreed within 0.13 meV per atom in nine of ten, but about one magnetic run in fifty ended in another state."}, "notes": ["The moments are spins alone, and a site's is that within a sphere whose radius is about 0.4 of its atom's shortest bond.", "In our tests on oxides, the gap in r²SCAN with a U missed measured ones by 0.5 eV on average, and was about as often too wide as too narrow."], "caution": "Some of these results are doubtful; see the notes after them.", "values": {"magnetic_order": "antiferromagnetic", "kind_of_order_is_decided_in_this_method": true, "net_moment_μB_per_formula_unit": 0.0, "site_moments_μB": {"Fe": [3.42, -3.42]}, "list_of_orders": [{"order": "the ground state's order (spins opposed in all of the Fe–Fe pairs at 4.05 Å, half at 5.24 Å and all at 5.36 Å)", "energy_meV_per_magnetic_atom": -3.0}, {"order": "spins opposed in none of the Fe–Fe pairs at 4.05 Å, half at 5.24 Å and all at 5.36 Å", "energy_meV_per_magnetic_atom": -2.7}, {"order": "spins opposed in all of the Fe–Fe pairs at 4.05 Å, all at 5.24 Å and none at 5.36 Å", "energy_meV_per_magnetic_atom": -2.7}, {"order": "spins opposed in all of the Fe–Fe pairs at 4.05 Å, none at 5.24 Å and all at 5.36 Å", "energy_meV_per_magnetic_atom": -2.7}, {"order": "parallel spins", "energy_meV_per_magnetic_atom": 0}]}, "structure": {"cell": {"a": 5.93, "b": 6.522, "c": 7.511, "alpha": 81.77, "beta": 86.76, "gamma": 70.23}, "sites": [["Ca", "2i", 0.1905, 0.3361, 0.3288], ["Fe", "2i", 0.2334, 0.8722, 0.8046], ["P", "2i", 0.2683, 0.7905, 0.399], ["P", "2i", 0.3338, 0.3386, 0.8795], ["O", "2i", 0.1246, 0.0118, 0.2982], ["O", "2i", 0.1198, 0.6461, 0.4619], ["O", "2i", 0.1611, 0.5758, 0.8534], ["O", "2i", 0.2262, 0.1787, 0.8234], ["O", "2i", 0.4157, 0.8136, 0.5501], ["O", "2i", 0.4331, 0.2761, 0.0693], ["O", "2i", 0.4448, 0.6541, 0.2537]], "relaxed_in": "r²SCAN+U (U = 2.5 eV on Fe)", "starting_structure": "a calculated one from the Alexandria database"}, "ground_state": {"method": "r²SCAN+U", "program": "dft", "energy_above_hull_meV_per_atom": 16}, "notes_on_the_results": {"notes": ["By their coarse meshes of k-points, the list's energies can be several meV off.", "The crystal lies 16 meV per atom above another structure of this formula, one from the Materials Project in space group P-1 too but with its atoms arranged differently.", "Spins are opposed in all of the Fe–Fe pairs at 4.05 Å and in half at 5.24 Å. The spins form (−1 1 2) layers 1.3 Å apart, two up and two down.", "This is the lowest state found from 17 collinear starts. The list's distances and energies, per Fe, are from rougher runs with fewer k-points, on the structure relaxed from parallel spins. With the full k-points, and relaxed only where that promised a gain, this state lies 3.0 meV per Fe below parallel spins. Relaxing this order promised next to no gain, so its structure is the one to which the parallel start relaxed. The list leaves out further states, from −2.5 up.", "The electrons with a U may settle in several states, and this is the lowest that a search found in this cell."]}}